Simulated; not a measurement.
{"formula": "Na2CrV2Se6", "space_group": "C2/m", "property": "relaxed structure and formation energy", "method": {"name": "r²SCAN", "program": "dft", "known_error": "On magnetic metals in our tests, it missed measured formation enthalpies by 0.08 eV per atom and volumes by 2% on average. Its competing phases and elements may have used any of our builds. Put on one zero, their energies agreed within 0.13 meV per atom in nine of ten, but about one magnetic run in fifty ended in another state."}, "notes": ["A learned potential took the relaxation's first steps, and DFT finished it. No distortion of lower symmetry was looked for, except any that an order of spins or orbitals brings, so the crystal may be unstable against one.", "The hull is built from a list of measured and predicted phases of these elements, in the same method. Most of those were relaxed by a learned potential and then loosely by DFT, which in a few left the potential's cell as it was.", "In our tests the cohesive energies of 22 transition metals missed by 0.4 eV per atom on average, and a compound carries its elements' errors in proportion.", "A label such as Se1 counts that element's sites, in the structure's order.", "The formation energy is relative to bcc Na, antiferromagnetic bcc Cr, bcc V and trigonal Se.", "Our list of phases has no other structure of this formula, so none was compared.", "Without a U, r²SCAN can turn an insulating sulfide or selenide with moments into a metal, as r²SCAN did GaV₄S₈ in our tests, though most such metals had no gap in HSE06 either.", "r²SCAN can give a metal moments that are too large, or that the real one lacks, and can choose the wrong order."], "caution": "Some of these results are doubtful; see the notes after them.", "values": {"formation_energy_eV_per_atom": -1.036, "energy_above_hull_meV_per_atom": 28, "cohesive_energy_eV_per_atom": 3.78, "band_gap_eV": 0.0, "states_at_fermi_level_per_eV_per_atom": 0.28, "unenhanced_sommerfeld_coefficient_mJ_per_K2_per_mol_of_atoms": 0.65, "density_g_per_cm3": 4.63, "volume_Å3_per_atom": 21.96, "magnetic_order": "ferromagnetic", "kind_of_order_is_decided_in_this_method": false, "net_moment_μB_per_formula_unit": 6.01, "dimensions_of_bonding": 3, "is_polar": false, "nearest_neighbours_Å": {"Cr–Se": 2.51, "V–Se": 2.51, "Na–Se": 2.93}, "neighbours": {"Na": "6 Se (2 at 2.93 and 4 at 2.98 Å) [NaSe₆ octahedron, angles 76 to 106°]", "Cr": "6 Se (2 at 2.51 and 4 at 2.55 Å) [CrSe₆ octahedron]", "V": "6 Se (2 at 2.51, 2 at 2.56 and 2 at 2.61 Å) [VSe₆ octahedron, angles 82 to 93°]", "Se1": "1 Cr at 2.51 Å, 2 V at 2.61 Å and 2 Na at 2.93 Å", "Se2": "2 V at 2.51 and 2.56 Å, 1 Cr at 2.55 Å and 2 Na at 2.98 Å"}, "shortest_distances_of_other_pairs_Å": {"V–V": 3.49, "Na–Na": 3.51, "Cr–V": 3.54}, "lowest_mixture_of_other_formulas": [{"formula": "NaV2Se4", "space_group": "C2/m", "share_of_atoms": 0.636, "formation_energy_eV_per_atom": -1.039, "structure_is_from": "Alexandria"}, {"formula": "NaCrSe2", "space_group": "R-3m", "share_of_atoms": 0.364, "formation_energy_eV_per_atom": -1.105, "structure_is_from": "the Materials Project"}], "energy_above_that_mixture_meV_per_atom": 28}, "structure": {"cell": {"a": 6.238, "b": 11.034, "c": 7.382, "beta": 108.02}, "sites": [["Na", "4g", 0, 0.1591, 0], ["Cr", "2c", 0, 0, 0.5], ["V", "4h", 0, 0.3212, 0.5], ["Se", "4i", 0.2662, 0, 0.3054], ["Se", "8j", 0.2434, 0.1629, 0.71]], "relaxed_in": "r²SCAN", "before_relaxation": {"source": "a calculated one, made by putting other elements into a structure from the Materials Project or the Crystallography Open Database and relaxing it with the learned potential PET-OMat", "space_group": "C2/m", "cell": {"a": 6.239, "b": 11.032, "c": 7.502, "beta": 108.15}, "sites": [["Na", "4g", 0, 0.1585, 0], ["Cr", "2c", 0, 0, 0.5], ["V", "4h", 0, 0.3192, 0.5], ["Se", "4i", 0.267, 0, 0.3085], ["Se", "8j", 0.2454, 0.1619, 0.7079]]}}, "notes_on_the_results": {"notes": ["The states at the Fermi level are averaged over about 0.1 eV. Its bands overlap so little that this average may be what gives it most of them, so they and the Sommerfeld coefficient are only rough.", "Through its 6 Se, Na shares edges with 3 Na, 2 Cr and 4 V, and corners with 2 Cr and 4 V. Through its 6 Se, Cr shares edges with 4 Na and 6 V, and corners with 4 Na. Through its 6 Se, V shares edges with 4 Na, 3 Cr and 3 V, and corners with 4 Na.", "The magnetic order is undecided, since the lowest states are too close to rank with confidence.", "It has no gap, as the valence and conduction bands overlap, by at least 0.08 eV."]}, "run_times": {"relaxation_and_ground_state": ["The learned potential PET-OMat, first guess at the structure, which DFT may not use (11 atoms): 6 s on 4 vCPUs (Intel Xeon).", "r²SCAN single point, 2 runs (11 atoms): 12 s (45 k-points, spin-polarised) and 26 s (180 k-points, light settings) on 4 vCPUs.", "r²SCAN single point, 22 runs (spin-polarised): from 11 s (22 atoms, 80 k-points, light settings) to 2.8 min (22 atoms, 90 k-points, light settings) on 16 vCPUs, summing to 16 min.", "r²SCAN relaxation, 4 runs (spin-polarised): from 28 s (11 atoms, 180 k-points, 5 steps) to 2.6 min (44 atoms, 60 k-points, 9 steps) on 16 vCPUs, summing to 4.8 min.", "r²SCAN single point with band energies, 4 runs (11 atoms, 384 k-points, spin-polarised): from 35 s (bands at 52 k-points) to 78 s (bands at 272 k-points) on 16 vCPUs, summing to 3.5 min.", "Together these used 6.4 vCPU-hours."]}}